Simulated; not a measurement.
{"material": "amorphous Si₈₆N₁₄ at 2.344 g/cm³", "nominal_atomic_percent": {"N": 14.0, "Si": 86.0}, "how_its_cells_were_made": "Learned potentials (NEPs) cooled 6 melts of about 100 atoms (starting temperature 2700 to 3000 K) at 4.9 to 79 K/ps, at the stated density. Of several coolings of each, the amorphous one of lowest energy was annealed by the learned potential PET-MAD. The amorphous ones were 6 from NEP89. VASP, in r²SCAN+rVV10 without spin, then relaxed each glass's atoms at 0 K. Springs hindered gas molecules from forming while it was hot. The density is an input. So fast a quench leaves far more dangling bonds than a real film has, and the composition may really crystallise or unmix.", "cell": "Number 5 of 6. One cell's values scatter about the glass's.", "atoms_in_the_cell": {"N": 14, "Si": 86}, "structure": {"method": "A learned potential's quench, last relaxed in r²SCAN+rVV10 by our DFT code.", "cubic_cell_side_angstrom": 12.276, "positions_angstrom": {"N": [[6.01, 5.84, 6.45], [10.84, 5.16, 7.58], [2.32, 1.79, 2.11], [7.96, 1.14, 8.59], [0.83, 4.1, 1.32], [11.93, 1.98, 2.87], [11.38, 11.49, 0.22], [1.46, 3.92, 3.96], [9.3, 3.17, 8.74], [10.14, 5.55, 10.27], [10.15, 0.84, 10.49], [6.58, 3.49, 8.08], [8.21, 5.74, 8.24], [8.61, 7.87, 9.81]], "Si": [[2.65, 5.02, 9.03], [1.09, 2.91, 2.58], [10.43, 2.79, 2.52], [5.64, 2.83, 4.62], [0.24, 7.27, 3.49], [2.66, 10.03, 7.13], [10.69, 10.78, 3.34], [11.38, 4.51, 1.13], [3.54, 6.58, 4.74], [12.1, 7.89, 5.71], [7.77, 10.22, 8.18], [0.24, 7.33, 11.43], [5.04, 0.78, 9.61], [4.6, 7.89, 0.14], [3.3, 2.12, 0.66], [11.54, 0.63, 9.37], [2.74, 0.81, 9.33], [12.22, 0.39, 3.56], [8.89, 1.89, 9.89], [9.67, 3.73, 4.58], [9.45, 10.95, 6.65], [5.84, 3.02, 9.65], [1.15, 11.56, 10.03], [1.28, 8.99, 2.13], [2.71, 11.46, 5.25], [11.6, 5.16, 11.15], [6.85, 2.13, 1.09], [7.9, 2.36, 5.35], [1.76, 0.08, 2.11], [6.06, 11.63, 6.05], [11.25, 3.87, 6.49], [0.39, 7.86, 9.16], [5.33, 5.76, 11.8], [2.17, 5.3, 1.32], [5.06, 11.42, 2.62], [5.93, 9.35, 6.99], [1.14, 4.06, 5.62], [11.5, 11.63, 7.42], [9.61, 4.84, 8.77], [6.57, 5.23, 7.99], [11.46, 10.04, 1.27], [8.94, 1.2, 1.59], [10.28, 9.35, 5.2], [9.05, 5.93, 3.82], [12.22, 2.58, 8.28], [7.62, 5.38, 12.19], [1.93, 1.81, 7.32], [4.21, 4.25, 0.96], [5.93, 3.81, 2.49], [0.86, 3.83, 10.04], [7.26, 5.78, 2.25], [2.97, 3.95, 7.01], [10.58, 7.99, 0.38], [7.95, 10.79, 11.97], [7.65, 9.26, 10.24], [4.85, 5.1, 9.69], [7.99, 2.6, 7.66], [7.05, 10.18, 1.9], [4.19, 9.02, 8.61], [0.65, 10.02, 8.35], [10.72, 6.51, 2.23], [8.87, 7.38, 8.08], [2.53, 7.27, 8.44], [1.74, 1.95, 11.18], [8.14, 12.27, 5.19], [8.61, 7.64, 5.44], [11.16, 6.88, 7.62], [4.84, 8.34, 4.01], [2.19, 7.52, 0.49], [5.78, 11.65, 11.33], [6.69, 0.0, 8.21], [0.73, 12.2, 12.22], [4.76, 4.81, 5.72], [9.15, 6.79, 11.05], [1.88, 5.63, 3.54], [9.87, 12.26, 12.03], [7.49, 3.1, 11.36], [5.07, 0.61, 0.85], [8.59, 11.61, 3.01], [6.07, 7.93, 2.08], [2.18, 7.9, 6.23], [2.92, 10.52, 3.07], [0.73, 0.35, 5.8], [4.66, 0.49, 4.61], [5.27, 9.39, 10.69], [6.28, 7.47, 5.68]]}}, "density": {"method": "It's an input.", "g_per_cm3": 2.34}, "pressure": {"method": "The static pressure at that density, in r²SCAN+rVV10 by our DFT code.", "known_error": "It was within 1.5 GPa of VASP's in 19 films. It depends on the quench, and isn't a prediction of a deposited film's stress.", "gpa": -0.6}, "thermal_conductivity": {"method": "Calculated by the harmonic theory of Allen and Feldman, in r²SCAN+rVV10 without spin, by our plane-wave PAW DFT code. That relaxed the cell's atoms again at its volume, to 0.003 eV/Å, and found its force constants by perturbation theory, at 500 eV and the k-point (¼, ¼, ¼). They were interpolated to 4×4×4 wavevectors. The long-ranged forces of the Born charges are left out in this cell, where the filled and empty levels at that k-point, which may be a defect's, lie within 0.5 eV, and the levels there are smeared by 0.05 eV. A mode's diffusivity sums its couplings to the others by the heat flux, and we gave that sum's delta function a Gaussian's standard deviation of 1.2 meV, which is four spacings of the lower half of the modes. The modes have Bose–Einstein statistics, and the structure is frozen at every temperature. Anharmonicity, the long free paths of sound waves, any electrons' heat and a film's interfaces are left out.", "known_error": "It failed its check, and can read far too low. For 17 films of silicon nitride, silicon and carbon at room temperature, it gave a median 0.7 of the measured value, and 0.4 to 1.0 for eight in ten. It told them apart no better than one constant does. Hydrogenated silicon came out at a third of the measured value, and a bulk diamond-like carbon at under a tenth. Three carbon films read 0.8 to 1.5 at room temperature, and 0.4 to 0.9 at 100 K.", "cautions": ["Some of these results are doubtful; see the notes after them."], "at_300_k_w_per_m_k": 0.774, "along_x_y_and_z_at_300_k_w_per_m_k": [0.745, 0.79, 0.787], "by_temperature_w_per_m_k": {"100 K": 0.445, "150 K": 0.598, "200 K": 0.687, "250 K": 0.741, "300 K": 0.774, "400 K": 0.811, "500 K": 0.83, "600 K": 0.84}, "notes_on_the_results": {"cautions": ["In this cell, halving or doubling the Gaussian changes the value at 100 K by 17%."]}}, "run_times": ["r²SCAN+rVV10 relaxation, perturbation theory and Allen–Feldman sums in our DFT code (100 atoms): 705 s on 16 vCPUs (AMD EPYC)."]}